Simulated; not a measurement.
{"formula": "Zr2Ni2GaSb", "space_group": "I-42d", "property": "spin–orbit splittings at the band edges", "method": {"name": "r²SCAN with spin–orbit coupling", "program": "dft", "known_error": "In our tests on 11 semiconductors with no atom heavier than tellurium, r²SCAN's split-off energies were typically 5% under the measured ones (in Carrier and Wei, arXiv:cond-mat/0403409), while its gaps are usually too narrow, and its spin splittings have had only one test against measurement (Sakano et al., arXiv:1205.3005)."}, "notes": ["The bands, and so the gap, were made self-consistent with spin–orbit coupling, with no atom moved.", "The remaining notes are on the crystal's structure and ground state.", "In an intermetallic compound, boride, carbide or silicide of a transition metal, the gap in r²SCAN can be too wide as well as too narrow."], "structure": {"cell": {"a": 6.005, "c": 11.986}, "sites": [["Zr", "8c", 0, 0, 0.2427], ["Ni", "8d", 0.2495, 0.25, 0.125], ["Ga", "4a", 0, 0, 0], ["Sb", "4b", 0, 0, 0.5]], "relaxed_in": "r²SCAN", "starting_structure": "a calculated one from the Open Quantum Materials Database"}, "values": {"r²SCAN_gap_without_the_coupling_eV": 0.71, "r²SCAN_gap_with_the_coupling_eV": 0.71, "valence_top_at": "Γ", "conduction_bottom_at": "Γ", "valence_spin_splitting_meV": 6, "valence_spin_splitting_coefficient_α_eV_Å": "under 0.05", "conduction_spin_splitting_meV": 0, "conduction_spin_splitting_coefficient_α_eV_Å": 0.09}, "ground_state": {"method": "r²SCAN", "program": "dft", "energy_above_hull_meV_per_atom": 0, "magnetic_order": "none"}, "notes_on_the_results": {"notes": ["Without the coupling, neither edge is a threefold level that lies clear of the other bands, so no split-off energy is given.", "Spins at the valence edge: the band's two branches lie 6.1 meV apart. The edge lies 0.062 Å⁻¹ from Γ, where time reversal makes them meet, and under 1 meV higher than the band there. Near Γ they have no splitting that is linear in k, or one with a coefficient under 0.05 eV Å. The fit gives about 0.027, which is too small to be resolved here.", "Spins at the conduction edge: the band's two branches lie within 1 meV of each other. Near Γ they part by 2αk, with a linear coefficient α of 0.09 eV Å across [0 0 1] and next to nothing along it. The spins turn the opposite way to k as k goes round the point, in Dresselhaus's pattern. Their component along any one axis makes up at most 50% of their squared length, with each direction of k weighted by its splitting squared. Rashba's pattern makes up 0% of the spins' squared length, with the same weights."]}, "run_times": {"this_property": ["r²SCAN+SOC single point with band energies (12 atoms, 75 k-points, with a search for the band edges over many further k-points): 52 s on 16 vCPUs (AMD EPYC)."]}}